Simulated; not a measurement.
{"formula": "MnPd4In", "space_group": "C2/m", "property": "Bader charges", "method": {"name": "r²SCAN, with Bader's analysis of the density", "program": "our DFT code", "known_error": "In our tests on over 100 crystals, our DFT code's and VASP's mean charges of an element differed by 0.01 e in the median, and by about 0.3 e at most, in perchlorates, where our DFT code's match a calculation with all the electrons."}, "notes": ["A Bader charge is not an oxidation state: in a salt it's usually smaller, and in an alloy it also counts how the atoms share the space.", "Our own script averages the atoms' charges, and gives any maximum of the density on a bond between two like atoms of a non-metal or metalloid to those atoms.", "Electrons between the atoms, as in an electride, count as an atom's unless the density has a maximum there.", "The remaining notes are on the crystal's structure and ground state.", "r²SCAN can give a metal moments that are too large, or that the real one lacks, and can choose the wrong order."], "structure": {"cell": {"a": 9.085, "b": 3.754, "c": 5.826, "beta": 108.78}, "sites": [["Mn", "2a", 0, 0, 0], ["Pd", "4i", 0.3349, 0, 0.1626], ["Pd", "4i", 0.339, 0, 0.6748], ["In", "2c", 0, 0, 0.5]], "relaxed_in": "r²SCAN", "starting_structure": "a calculated one from the Alexandria database"}, "values": {"mean_charges_e": {"Mn": 0.9, "Pd": -0.4, "In": 0.7}, "mean_basin_volumes_Å3": {"Mn": 11.3, "Pd": 16.9, "In": 15.0}}, "ground_state": {"method": "r²SCAN", "program": "our DFT code", "energy_above_hull_meV_per_atom": 52, "magnetic_order": "antiferromagnetic"}, "run_times": {"this_property": ["Our DFT code, r²SCAN single point with Bader charges (12 atoms, 432 k-points, spin-polarised): 55 s on 16 vCPUs (AMD EPYC)."]}}